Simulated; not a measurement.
{"formula": "Tl8HgS4", "space_group": "R-3m", "property": "Bader charges", "method": {"name": "r²SCAN+rVV10, with Bader's analysis of the density", "program": "our DFT code", "known_error": "In our tests on over 100 crystals, our DFT code's and VASP's mean charges of an element differed by 0.01 e in the median, and by about 0.3 e at most, in perchlorates, where our DFT code's match a calculation with all the electrons."}, "notes": ["Sites are numbered by element in the order of the structure's list, and are given only where an element's atoms differ by 0.05 e or more.", "A Bader charge is not an oxidation state: in a salt it's usually smaller, and in an alloy it also counts how the atoms share the space.", "Our own script averages the atoms' charges, and gives any maximum of the density on a bond between two like atoms of a non-metal or metalloid to those atoms.", "Electrons between the atoms, as in an electride, count as an atom's unless the density has a maximum there.", "The values leave out spin–orbit coupling."], "caution": "The crystal's structure or ground state is in some doubt; see the notes after the results.", "structure": {"cell": {"a": 8.231, "c": 21.007}, "sites": [["Tl", "6c", 0, 0, 0.2488], ["Tl", "18h", 0.1617, 0.8383, 0.5797], ["Hg", "3a", 0, 0, 0], ["S", "3b", 0, 0, 0.5], ["S", "9d", 0.5, 0, 0.5]], "relaxed_in": "r²SCAN+rVV10", "starting_structure": "a calculated one from the Alexandria database"}, "values": {"mean_charges_e": {"Tl": 0.5, "Hg": -0.12, "S": -0.97}, "charges_of_unlike_sites_e": {"S1": -0.92, "S2": -0.98}, "mean_basin_volumes_Å3": {"Tl": 34.1, "Hg": 29.6, "S": 27.2}}, "ground_state": {"method": "r²SCAN+rVV10", "program": "our DFT code", "energy_above_hull_meV_per_atom": 61, "magnetic_order": "none"}, "notes_on_the_results": {"notes": ["The remaining notes are on the crystal's structure and ground state.", "The ground state's bands, in r²SCAN+rVV10, touch or overlap only slightly, and that functional can close a real gap."]}, "run_times": {"this_property": ["Our DFT code, r²SCAN+rVV10 single point with Bader charges (13 atoms, 6×6×6 k-mesh): 19 s on 16 vCPUs (Intel Xeon)."]}}